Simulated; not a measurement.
{"step": "BHF2* → BHF* + F*", "face": "Ru(0001)", "about": "Part of a network of reactions for the thermal atomic layer deposition of Ru on itself. The slab was cut from the crystal at rev-vdW-DF2's lattice (a = 2.711, c = 4.276 Å), and is 6.4 Å thick, with its lowest 50% of atoms held. In rev-vdW-DF2's tests of this slab with Cl, CO and an adatom, a finer k-mesh than the energies' moved an energy of adsorption by up to 0.01 eV (0.5%), a wider cell (where the site was the same) by 0.01 eV (0.6%), and more held layers by 0.07 eV (3.3%), where the percentages are of those energies' mean size.", "method": "Plane-wave PAW DFT in our DFT code. rev-vdW-DF2 made the structures and vibrations, from starts that learned potentials proposed, and r²SCAN+rVV10, optB88-vdW and RPBE are single points on those structures. optB88-vdW is close kin to rev-vdW-DF2, so their agreement shows little, and RPBE has no dispersion, so it binds large fragments too weakly. A star marks what is adsorbed. Each fragment is alone in its cell on a clean face, where a film that grows is crowded and rough. Energies are electronic, with no zero-point energy unless they say so. The slab is Ru64, with its lowest 32 atoms held, in a cell of 1.02 nm² by 22.5 Å, with a dipole correction. Its k-mesh is 2×2 shifted for structures and 3×3 shifted for energies, which are extrapolated from a Gaussian smearing of 0.2 eV. Each energy had a search for lower electronic states. rev-vdW-DF2's also tested for a magnet, and the other methods have spin only where it found one. Wavenumbers are with the slab held still, so by the reduced mass the stretch of a bond to one of its atoms is too low, by up to about half where that atom is much the lighter. Reactants and products are each at their lowest found, and apart, from runs that aren't among those timed here. Free molecules and solids were relaxed in rev-vdW-DF2 too, in cells and meshes of their own, and each method has one cutoff for them and the slab. Atoms count as bonded within 1.22 times the sum of their covalent radii plus 0.1 Å, and hollows of different stacking aren't told apart.", "search": "The learned potential PET-MAD began 18 scans and 40 guesses with the bonds half made, and refined the lowest, which it also tried at 24 other places. Another learned potential climbed from 32 copies of the lowest tops. DFT tried 1 of the lowest paths, and a lower one may exist. Moves between sites and conformers are taken to be faster than the step. One calculator jumped between all these structures, which is the likely cause of any warning on its trajectory's energy.", "known_errors": ["Against 15 barriers of small molecules on Ru, Rh, Ir and NiAl, derived from measurements (three are those of functionals that match molecular beams, one of them RPBE), the mean absolute error was 0.41 eV (46% of the mean size) in rev-vdW-DF2, 0.50 (55%) in r²SCAN+rVV10, 0.35 (39%) in optB88-vdW and 0.16 (18%) in RPBE. On average rev-vdW-DF2 put the 7 from the gas 0.56 eV (77%) too low, the 5 splittings on the surface 0.29 eV (31%) too low and the 3 recombinations 0.28 eV (22%) too high. In rev-vdW-DF2, 29 differences between them of over 0.2 eV (0.87 on average) were 58% off, and 86% had the right sign. So rev-vdW-DF2 missed our pass mark (0.2 eV and 25%, with differences under 50% off and 85% right in sign). RPBE met it. Trends between faces are barely tested. No measured case had a halogen, a precursor or a large ligand, or was on Mo or a silicide.", "A random 162 steps were searched again on PET-MAD alone, about three times as hard and from another seed. In rev-vdW-DF2 its top was over 0.1 eV lower (about 14% of a typical barrier) in 24, and that much higher in 11. Only 10 of the lower ones were converged saddles that lead to the products, and those were at most 0.5 eV lower.", "As a test of the program alone, VASP made r²SCAN+rVV10 single points on the same structures for 1099 steps of smaller fragments without spin. Its barriers differed from our DFT code's by a mean 0.004 eV (0.6% of their mean size), and by at most 0.03."], "outcome": "The top is a saddle that was converged on DFT's forces, with a negative curvature along its mode. DFT relaxations from its two sides gave the structures before and after it. Those could stop at 0.05 eV/Å, so either may be a shelf and no true minimum.", "top_above_the_reactants_eV": {"rev-vdW-DF2": 0.68, "r²SCAN+rVV10": 0.73, "optB88-vdW": 0.7, "RPBE": 0.72, "range": "0.05 eV, 7% of their mean size (0.05 eV without RPBE)"}, "top_above_the_free_molecule_eV": {"rev-vdW-DF2": -0.29, "r²SCAN+rVV10": -0.57, "optB88-vdW": -0.21, "RPBE": 0.34, "range": "0.91 eV, 258% of their mean size (0.36 eV without RPBE)", "signs": "differ, but only by RPBE's"}, "rates": {"about": "By transition-state theory, at kT/h over the highest in free energy of the top and the two sides, with no tunnelling, diffusion or count of equivalent paths. Where two fragments meet, a constant is per site, and is to be multiplied by both coverages. The adsorbate's atoms vibrate harmonically on a rigid slab, with imaginary modes and those under 50 cm⁻¹ raised to that, which understates the entropy of what is loosely bound.", "°C": [200, 300, 400], "forward": {"rev-vdW-DF2_zero_point_change_to_the_top_eV": -0.04, "rev-vdW-DF2_prefactor_over_the_top_at_300_°C_per_s": "2.4e+12", "log10_rate_constant_per_s": {"rev-vdW-DF2": [5.5, 6.7, 7.6], "r²SCAN+rVV10": [5.0, 6.3, 7.3], "optB88-vdW": [5.3, 6.5, 7.4], "RPBE": [5.1, 6.4, 7.3], "range": [0.5, 0.4, 0.3], "range_without_RPBE": [0.5, 0.4, 0.3]}}, "from_the_gas": {"about": "Of an ideal gas that is trapped at every collision, and then either leaves or takes this step, on 15 sites a nm².", "collisions_per_site_and_s_at_10_Pa": [11000.0, 10000.0, 9600.0], "log10_chance_per_collision": {"rev-vdW-DF2": [-0.4, -0.7, -1.0], "r²SCAN+rVV10": [0.0, 0.0, 0.0], "optB88-vdW": [-1.1, -1.4, -1.6], "RPBE": [-6.9, -6.2, -5.7], "range": [6.9, 6.2, 5.7], "range_without_RPBE": [1.1, 1.4, 1.6]}}}, "in_rev-vdW-DF2": {"apart": {"BHF2*": "B to 2 Ru; H to 1 Ru", "F*": "F to 3 Ru"}, "along_the_path": {"before": {"eV_against_the_top_on_the_structures_mesh": -0.7, "parting_F1–B2_Å": 1.39, "bonded": "B to 2 Ru; H to 1 Ru"}, "top": {"eV_against_the_top_on_the_structures_mesh": 0.0, "parting_F1–B2_Å": 2.18, "bonded": "F to 1 Ru; B to 2 Ru; H to 1 Ru"}, "after": {"eV_against_the_top_on_the_structures_mesh": -0.3, "parting_F1–B2_Å": 4.52, "bonded": "F to 3 Ru; B to 3 Ru; H to 1 Ru"}}, "at_the_top": {"bonds_to_the_slab_Å": {"F1–Ru(s)": [2.0], "B2–Ru(s)": [2.15, 2.17], "H3–Ru(s)": [1.69]}, "own_bonds_Å": {"B2–H3": 1.47, "B2–F4": 1.32}, "bader_charge_e": -0.59, "bader_charges_e": {"F1": -0.64, "B2": 1.11, "H3": -0.24, "F4": -0.82}, "work_function_eV": {"clean": 5.3, "with_it": 5.68}, "d_band_centre_of_the_bonded_atoms_when_clean_eV": -1.46, "largest_move_of_a_slab_atom_Å": 0.06, "wavenumbers_cm-1": "237i 65 114 128 235 284 380 453 485 948 1262 1832", "structure_Å": "F1 0.00 0.00 2.03; B2 1.87 1.06 1.70; H3 1.09 2.31 1.73; F4 2.25 0.92 2.96; Ru(s) -0.07 -0.08 0.03; Ru(s) 2.69 -0.07 0.05; Ru(s) 1.30 2.31 0.06"}}, "notes": ["BHF* has no energy, as it relaxed to BF* + H*.", "No barrier was sought between the gas and its adsorbed state."], "run_times": ["a search for a fragment's poses with the learned potential PET-MAD (68 atoms): 311 s on 16 vCPUs (AMD EPYC).", "a search for a step's saddles with the learned potential PET-MAD (68 atoms): 1,360 s on 16 vCPUs (Intel Xeon).", "rev-vdW-DF2 search for a saddle and its ends in our DFT code, with the learned potential PET-MAD choosing the steps (68 atoms): 400 s on 16 vCPUs (AMD EPYC).", "rev-vdW-DF2 relaxation of a slab in our DFT code (64 atoms): 29 s on 16 vCPUs (AMD EPYC).", "rev-vdW-DF2 single point on a slab in our DFT code, with a search for lower electronic states, 3 runs (64 to 68 atoms): 16 to 562 s each on 16 vCPUs (AMD EPYC, Intel Xeon).", "r²SCAN+rVV10 single point on a slab in our DFT code, with a search for lower electronic states, 2 runs (64 to 68 atoms): 130 to 151 s each on 16 vCPUs (AMD EPYC).", "optB88-vdW single point on a slab in our DFT code, with a search for lower electronic states, 2 runs (64 to 68 atoms): 32 to 51 s each on 16 vCPUs (AMD EPYC).", "RPBE single point on a slab in our DFT code, with a search for lower electronic states, 2 runs (64 to 68 atoms): 24 to 70 s each on 16 vCPUs (AMD EPYC).", "searches for saddles and their ends with a learned potential, and not DFT (68 atoms): 11 s on one shared H100.", "rev-vdW-DF2 force constants of an adsorbate by finite differences in our DFT code (68 atoms): 315 s on 16 vCPUs (AMD EPYC)."]}